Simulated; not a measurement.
{"formula": "ScGa3", "space_group": "Pm-3m", "property": "surface energy and work function", "of": {"face": "(1 1 0)", "termination": "half a plane of Ga, with ScGa at 1.44 Å beneath it as cut"}, "method": {"name": "r²SCAN on a slab", "program": "dft", "known_error": "In our r²SCAN tests, work functions were 0.2 eV too low on average and up to 0.7 (37 faces of 16 crystals), and five elements' mean surface energies within 21% of measurement; compounds' are untested."}, "notes": ["The surface stress is rough: in our test on one face of a metal, it went from 0.8 to 1.9 N/m with the mesh and the thickness.", "The cut leaves half of one plane on each side, and a face that ends in a whole plane can have very different values.", "The cut breaks 25.6 Ga–Ga (2.88 Å) and 25.6 Sc–Ga (2.88 Å) bonds per nm², for the two new faces together.", "The slab is bare and stoichiometric. A learned potential (PET-OMat) chose its cut and starting positions, from which r²SCAN relaxed it. A reconstruction may have been missed, and no other thickness was tried."], "values": {"surface_energy_J_per_m2": 1.07, "work_function_eV": 4.14, "tensile_surface_stress_averaged_over_directions_N_per_m": 1.3, "outer_atoms_move_out_from_slab_middle_A": {"Ga": -0.15}}, "structure": {"cell": {"a": 4.073}, "sites": [["Sc", "1a", 0, 0, 0], ["Ga", "3c", 0, 0.5, 0.5]], "relaxed_in": "r²SCAN", "starting_structure": "a measured one from the Crystallography Open Database", "slab": {"atoms": 40, "thickness_A": 14.4, "surface_cell": {"a": 5.76, "b": 8.15, "gamma": 90.0}}}, "ground_state": {"method": "r²SCAN", "program": "dft", "energy_above_hull_meV_per_atom": 0, "magnetic_order": "none"}, "notes_on_the_results": {"notes": ["Another cut of this face gives 1.14 J/m², as the mean of its two sides."]}, "run_times": {"this_property": ["The learned potential PET-OMat, first guess at the structure, which DFT may not use (4 atoms): 8 s on 4 vCPUs (AMD EPYC).", "The learned potential PET-OMat, screening and relaxations of candidate slabs, 3 runs (at most 112 atoms): from 32 s (1 face) to 83 s (8 faces) on 16 vCPUs (AMD EPYC), summing to 2.6 min.", "r²SCAN relaxation in a fixed cell, 4 runs (cell with vacuum): from 14 s (28 atoms, 49 k-points, 5 steps) to 44 s (40 atoms, 35 k-points, 6 steps) on 16 vCPUs (AMD EPYC), summing to 92 s.", "r²SCAN single point, 3 runs (cell with vacuum): from 13 s (28 atoms, 100 k-points) to 43 s (40 atoms, 70 k-points) on 16 vCPUs (AMD EPYC), summing to 87 s.", "r²SCAN single point, 5 runs: from 9 s (4 atoms, 3,136 k-points) to 36 s (8 atoms, 1,610 k-points) on 4 vCPUs (AMD EPYC), summing to 1.9 min.", "Together these used 98 vCPU-minutes.", "These runs were for 4 cuts of its faces together."]}}